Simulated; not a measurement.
{"formula": "Mg2Ni3Ga4", "space_group": "Fmmm", "property": "Bader charges", "method": {"name": "r²SCAN, with Bader's analysis of the density", "program": "our DFT code", "known_error": "In our tests on over 100 crystals, our DFT code's and VASP's mean charges of an element differed by 0.01 e in the median, and by about 0.3 e at most, in perchlorates, where our DFT code's match a calculation with all the electrons."}, "notes": ["Sites are numbered by element in the order of the structure's list, and are given only where an element's atoms differ by 0.05 e or more.", "A Bader charge is not an oxidation state: in a salt it's usually smaller, and in an alloy it also counts how the atoms share the space.", "Our own script averages the atoms' charges, and gives any maximum of the density on a bond between two like atoms of a non-metal or metalloid to those atoms.", "Electrons between the atoms, as in an electride, count as an atom's unless the density has a maximum there."], "caution": "The crystal's structure or ground state is in some doubt; see the notes after the results.", "values": {"mean_charges_e": {"Mg": 1.59, "Ni": -0.7, "Ga": -0.27}, "charges_of_unlike_sites_e": {"Ni1": -0.62, "Ni2": -0.74}, "mean_basin_volumes_Å3": {"Mg": 6.0, "Ni": 15.1, "Ga": 18.6}}, "structure": {"cell": {"a": 5.132, "b": 8.508, "c": 12.097}, "sites": [["Mg", "8i", 0, 0, 0.3846], ["Ni", "4a", 0, 0, 0], ["Ni", "8e", 0.25, 0.25, 0], ["Ga", "16m", 0, 0.1671, 0.1609]], "relaxed_in": "r²SCAN", "starting_structure": "a calculated one from the Alexandria database"}, "ground_state": {"method": "r²SCAN", "program": "our DFT code", "energy_above_hull_meV_per_atom": 84, "magnetic_order": "ferromagnetic", "kind_of_order_is_decided_in_this_method": false}, "notes_on_the_results": {"notes": ["The remaining notes are on the crystal's structure and ground state.", "The magnetic order is undecided, since the lowest states are too close to rank with confidence. DFT often gives a metal weak moments that the real one lacks, so this one's may not be real."]}, "run_times": {"this_property": ["Our DFT code, r²SCAN single point with Bader charges (9 atoms, 672 k-points, spin-polarised): 51 s on 16 vCPUs (AMD EPYC)."]}}